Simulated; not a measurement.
{"formula": "Na6TiBr8", "space_group": "R-3m", "property": "effective masses", "method": {"name": "r²SCAN+U+rVV10 without spin–orbit coupling or phonons, as the bare bands' conductivity masses, averaged over each edge's carriers at 300 K", "program": "The DFT code and BoltzTraP2 26.3.1"}, "notes": ["A carrier's mass is the harmonic mean over directions.", "The distance to the next band is the least at one k-point, among the states within 0.1 eV of the edge.", "A density-of-states mass is that of one band with both spins which would hold as many carriers.", "The moments are held in their order, which a real crystal may have lost at 300 K. Another order, even of nearly the same energy, can halve or double a heavy mass.", "These masses can depend strongly on the U, and with the same U two codes differed by a quarter in one of our tests. Real carriers in such a crystal may hop as small polarons, which are left out.", "Coordinates of k are in the reciprocal axes of the conventional cell.", "The remaining notes are on the crystal's structure and ground state.", "In our tests on five chlorides and bromides, the gap in r²SCAN with a U was up to 1.5 eV too narrow.", "r²SCAN+U+rVV10 can choose the wrong magnetic order, or give one to a crystal that really has none.", "With a U, an order of the d orbitals can distort a crystal far more than it really does."], "caution": "Some of these results are doubtful; see the notes after them.", "structure": {"cell": {"a": 8.303, "c": 20.233}, "sites": [["Na", "9d", 0.5, 0, 0.5], ["Na", "9e", 0.5, 0, 0], ["Ti", "3a", 0, 0, 0], ["Br", "6c", 0, 0, 0.2499], ["Br", "18h", 0.1565, 0.8435, 0.078]], "relaxed_in": "r²SCAN+U+rVV10 (U = 1.4 eV on Ti)", "starting_structure": "a calculated one, made by putting other elements into a structure from the Materials Project or the Crystallography Open Database and relaxing it with the learned potential PET-OMat"}, "values": {"electron_mass_mₑ": 11, "electron_masses_by_direction_mₑ": {"in the ab plane": 8.8, "along c": 27}, "electron_density_of_states_mass_mₑ": 4.3, "effective_density_of_conduction_states_at_300_K_per_cm3": 2.2e+20, "conduction_bottom_at": "Γ", "distance_to_the_next_conduction_band_of_its_spin_eV": 0.48, "distance_to_the_conduction_bottom_of_the_other_spin_eV": 0.56, "hole_mass_mₑ": 17, "hole_masses_by_direction_mₑ": {"in the ab plane": 13, "along c": 33}, "hole_density_of_states_mass_mₑ": 8.9, "effective_density_of_valence_states_at_300_K_per_cm3": 6.7e+20, "valence_top_at": "zone-boundary point k = (0, 0.5, 1)", "distance_to_the_next_valence_band_of_its_spin_eV": 0.0, "distance_to_the_valence_top_of_the_other_spin_eV": 2.36}, "ground_state": {"method": "r²SCAN+U+rVV10", "program": "dft", "energy_above_hull_meV_per_atom": 6, "magnetic_order": "ferromagnetic", "kind_of_order_is_decided_in_this_method": false}, "notes_on_the_results": {"notes": ["The remaining notes are on the crystal's structure and ground state.", "The crystal's structure is within 0.1 Å of space group Fm-3m.", "The crystal's relaxation began in space group Fm-3m with 15 atoms in the primitive cell, and didn't keep that symmetry.", "The magnetic order is undecided, since the lowest states are too close to rank with confidence. The spins lie 8.3 Å or more apart and hardly couple, so they would be paramagnetic at all but the lowest temperatures.", "The gap depends on the order: in r²SCAN+U+rVV10 and on the same k-points, another state, with opposed spins and no net moment, has a gap that is 0.08 eV wider."], "on_the_method": {"known_error": "We have no test on magnets or on bands as narrow as its electrons' and holes', whose masses depend strongly on the functional and the U, and whose real carriers often hop as small polarons."}}, "run_times": {"this_property": ["r²SCAN+U+rVV10 single point with band energies, 4 runs (15 atoms, 128 k-points, spin-polarised): from 15 s (bands at 19 k-points) to 92 s (bands at 320 k-points) on 16 vCPUs (Intel Xeon), summing to 3.4 min.", "BoltzTraP2, band interpolation and Boltzmann transport (15 atoms, 4 bands, 89 irreducible k-points): 2 s on 4 vCPUs (AMD EPYC).", "Together these used 55 vCPU-minutes."]}}